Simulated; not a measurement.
{"formula": "CsDyCdSe3", "space_group": "Cmcm", "property": "the gap's shift by zero-point motion and by warming, and its slope", "method": {"name": "the gap with temperature, starting from the crystal as relaxed in r²SCAN+rVV10", "program": "VASP 6.6.1; our DFT code; the learned potential PET-OMat", "settings": {"functional": "r2SCAN"}, "run_in": "r²SCAN", "in_general": "Second-order perturbation theory (Allen, Heine and Cardona, non-adiabatic) shifts the ground state's band edges by PBEsol's or r²SCAN's harmonic phonons, corrected for long polar waves. Thermal expansion comes from a learned potential, which relaxes the crystal itself, and its effect from the ground state's method. Anharmonicity, spin–orbit coupling and excitons are omitted. PBE's zero-point shifts mostly lie within 25% of measured ones (Miglio and others, 2020), and slopes are usually too gentle. A run that names no functional takes r²SCAN where the tool allows that for the crystal, and otherwise PBEsol. In our tests on 15 crystals, r²SCAN's zero-point shifts were 40% over measured ones at the median. PBEsol's shifts are ABINIT's or Quantum ESPRESSO 7.5's, with our own pseudopotentials. r²SCAN's are VASP's, from displaced supercells. Our scripts join the sums and work out α, the expansion, supercells' force constants and, outside ABINIT, the longest waves.", "caveats": ["Its expansion is a learned potential's. Such potentials' expansions are typically 10 to 20% off measurement, and they often err on which axis expands more.", "Our PAW files hold the 4f electrons of Dy in the core, as those of a trivalent ion, so its 4f moments and levels are left out unless a method treats that shell by name."]}, "values": {"zero-point_shift_of_the_gap_with_r²SCAN's_phonons_in_meV": null, "shift_of_the_gap_at_300_K_from_the_static_crystal's_with_r²SCAN's_phonons_in_meV": null, "change_of_the_gap_with_temperature_near_300_K_with_r²SCAN's_phonons_in_meV/K": null, "change_of_the_gap_with_temperature_near_300_K_at_a_fixed_lattice_with_r²SCAN's_phonons_in_meV/K": -0.498, "zero-point_shift_of_the_gap_at_a_fixed_lattice_with_r²SCAN's_phonons_in_meV": -117, "shift_of_the_gap_at_300_K_at_a_fixed_lattice_with_r²SCAN's_phonons_in_meV": -226, "band_gap_at_300_K_with_r²SCAN's_phonons_in_eV": null, "Fröhlich_coupling_α_of_the_more_strongly_coupled_carrier_with_r²SCAN's_phonons": 2.5}, "structure": {"cell": {"a": 4.239, "b": 15.825, "c": 11.058}, "sites": [["Cs", "4c", 0, 0.257, 0.25], ["Dy", "4a", 0, 0, 0], ["Cd", "4c", 0, 0.543, 0.25], ["Se", "4c", 0, 0.9407, 0.25], ["Se", "8f", 0, 0.3792, 0.5439]], "relaxed_in": "r²SCAN+rVV10", "starting_structure": "a measured one from the Crystallography Open Database"}, "notes_on_the_results": {"notes": ["The gap with temperature, by the non-adiabatic theory of Allen, Heine and Cardona in VASP, with r²SCAN's electrons and harmonic phonons in the ground state's own cell. Between the ground state's band edges this calculation has a gap of 2.69 eV.", "At a fixed lattice, zero-point motion moves the valence edge (at Γ) by +59 meV and the conduction edge (at the zone-boundary point k = (0, 1, 0)) by −58, and so the gap by −117. At 300 K these are +116, −110 and −226 meV.", "For comparison, the long-range field of polar phonons alone would bind a hole by 49 meV (α = 2.5, with ⟨√m⟩² = 0.78 electron masses), and an electron by 47 meV (α = 2.4, with ⟨√m⟩² = 0.7 electron masses). That is Fröhlich's αħω, with ε∞ = 5.1, ε₀ = 11.5 and a mean polar phonon of 20 meV. The Born charges and ε∞ are by perturbation theory in our DFT code, with r²SCAN.", "The phonons' mean energy is 14 meV. The atoms' root mean square displacements along one axis at 0 and 300 K are, in pm: Se 4.5 and 11.1; Cd 4.4 and 12.2; Cs 5.1 and 15.7; Dy 3.7 and 10.6.", "The thermal expansion is by the quasi-harmonic approximation to first order, in the learned potential PET-OMat, on a structure that the potential relaxed and DFT didn't. Put on the ground state's own cell, it changes the volume by +0.41% at 0 K and +2.44% at 300 K, by which temperature it has changed a by +0.48%, b by +1.31% and c by +0.63%. In r²SCAN+rVV10 that moves the gap by +9 and +39 meV, with a slope of +0.109 meV/K near 300 K. Such potentials' expansions are typically 10 to 20% off measurement, and they often err on which axis expands more. No other learned potential that this tool uses knows all its elements, to check that by.", "At a fixed lattice, the gap changes by −0.498 meV/K near 300 K. With the expansion's +9 and +39 meV, its shifts at 0 and 300 K would be −108 and −187 meV, with a slope of −0.389 meV/K, but those totals count as no value.", "The phonons were calculated in one supercell, of 72 atoms and with one wave vector for its electrons, and interpolated to a mesh of 18×18×8, with a correction for longer polar waves. Halving that mesh moves the shifts at 0 and 300 K by 25 and 23 meV, and the slope by 0.01 meV/K. Another valley lies close to the conduction edge, and may shift differently. The sum's broadening, of 20 meV, makes the polar phonons' part of the slope a tenth or two too steep. The conduction edge's shift was taken 0.04 Å⁻¹ from it, at the nearest point that the sums' meshes hold, which makes it less sure."]}, "run_times": {"this_calculation": ["Our DFT code, r²SCAN single point (12 atoms, 40 k-points): 13 s on 4 vCPUs (AMD EPYC).", "Our DFT code, r²SCAN DFPT permittivity and Born charges with their ground state (12 atoms, 40 k-points, 80-point k-mesh for the field's response in a reduced basis): 3.3 min on 16 vCPUs (Intel Xeon).", "The learned potential PET-OMat, relaxation, and quasi-harmonic phonons in supercells (12-atom unit cell): 72 s on 4 vCPUs (Intel Xeon).", "Our DFT code, r²SCAN+rVV10 single point, 4 runs (12 atoms, 120 k-points): 20 to 21 s each on 4 vCPUs (AMD EPYC), summing to 83 s.", "Our DFT code, r²SCAN+rVV10 single point with band energies, 4 runs (12 atoms, 24 k-points, bands at 54 k-points): 6 to 11 s each on 16 vCPUs, summing to 30 s.", "Our DFT code, r²SCAN+rVV10 single point with band energies, 2 runs (12 atoms, 24 k-points, bands at 4 k-points): 11 to 18 s each on 4 vCPUs (AMD EPYC)."]}}